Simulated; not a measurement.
{"formula": "NaCu4Sb2", "space_group": "R-3m", "property": "surface energy and work function", "of": {"face": "(1 0 -1 1)", "termination": "Cu, with Sb at 0.73 Å beneath it as cut"}, "method": {"name": "r²SCAN on a slab", "program": "dft", "known_error": "In our r²SCAN tests, work functions were 0.2 eV too low on average and up to 0.7 (37 faces of 16 crystals), and five elements' mean surface energies within 21% of measurement; compounds' are untested."}, "notes": ["The surface stress is rough: in our test on one face of a metal, it went from 0.8 to 1.9 N/m with the mesh and the thickness.", "The cut breaks 16.5 Cu–Sb (2.58 to 2.86 Å), 11.0 Cu–Cu (2.52 to 2.73 Å) and 5.5 Na–Sb (3.27 Å) bonds per nm², for the two new faces together.", "The slab is bare and stoichiometric. A learned potential (PET-OMat) chose its cut and starting positions, from which r²SCAN relaxed it, with its middle held. A reconstruction may have been missed, and no other thickness was tried.", "The values leave out spin–orbit coupling."], "caution": "Some of these results are doubtful; see the notes after them.", "values": {"surface_energy_J_per_m2": 0.66, "work_function_eV": 4.38, "tensile_surface_stress_averaged_over_directions_N_per_m": 1.2, "outer_atoms_move_out_from_slab_middle_A": {"Cu": -0.19}}, "structure": {"cell": {"a": 4.239, "c": 25.432}, "sites": [["Na", "3a", 0, 0, 0], ["Cu", "6c", 0, 0, 0.1431], ["Cu", "6c", 0, 0, 0.4505], ["Sb", "6c", 0, 0, 0.2481]], "relaxed_in": "r²SCAN", "starting_structure": "a calculated one from the Materials Project", "slab": {"atoms": 28, "thickness_A": 14.5, "surface_cell": {"a": 4.24, "b": 8.82, "gamma": 103.9}}}, "ground_state": {"method": "r²SCAN", "program": "dft", "energy_above_hull_meV_per_atom": 10, "magnetic_order": "none"}, "notes_on_the_results": {"notes": ["Relaxing forms new Cu–Cu bonds of 2.33 Å in place of severed ones.", "It moves Cu atoms by up to 1.9 Å, so the values are of a face that has rearranged, and may no longer end as it was cut."]}, "run_times": {"this_property": ["The learned potential PET-OMat, first guess at the structure, which DFT may not use (7 atoms): 10 s on 4 vCPUs (AMD EPYC).", "The learned potential PET-OMat, screening and relaxations of candidate slabs, 3 runs (at most 112 atoms): from 79 s (1 face) to 4.6 min (14 faces) on 16 vCPUs, summing to 7.7 min.", "r²SCAN relaxation in a fixed cell, 4 runs (cell with vacuum): from 45 s (28 atoms, 45 k-points, 5 steps) to 1.7 min (56 atoms, 25 k-points, 5 steps) on 16 vCPUs (AMD EPYC), summing to 4.5 min.", "r²SCAN single point, 6 runs: from 47 s (28 atoms, 104 k-points, cell with vacuum) to 2.0 min (56 atoms, 49 k-points, cell with vacuum) on 16 vCPUs, summing to 7.3 min.", "r²SCAN single point, 2 runs (7 atoms): 1.8 min (1,729 k-points) and 1.9 min (1,638 k-points) on 4 vCPUs (AMD EPYC).", "Together these used 5.5 vCPU-hours.", "These runs were for 4 cuts of its faces together."]}}